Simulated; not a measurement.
{"material": "Pm-3m TiIr₃(111) on Pm-3m PdCu₃(111)", "family": "joints between two conductors", "design": {"substrate": "PdCu3", "film": "TiIr3", "fit": 1}, "method": "One abrupt interface between two stoichiometric slabs in vacuum, at 0 K, with the film strained to the substrate. Indices are on the axes of each space group's standard setting. Each crystal was relaxed beforehand in r²SCAN+rVV10 in VASP. The learned potential PET-MAD ranked its faces and endings, and with D3 chose the arrangement, and but for magnetic metals and some other magnets set the film's thinning and inner displacements and each slab's far face, which DFT holds as they are. r²SCAN+rVV10 in our DFT code (PAW, 480 eV, dipole correction) relaxed up to 6 Å on each side of the interface, and the same atoms of each slab alone, for up to three pairs of endings. The values are those of the pair with the highest work of separation less the cost of its two cuts, which is the potential's less what the bare slabs gain in DFT.", "check_against_measurements": {"summary": "The works were compared with published values for 30 pairs. The 6 pairs of solid elements, whose values rest on estimated surface energies, were 0.27 J/m² off (root mean square), but the 24 of a metal on a carbide, nitride or boride, mostly measured as liquid drops and then raised by 28% (the median by which the solid metals' calculated surface energies exceed their liquids' measured surface tensions), were 1.3 J/m² too high on average, and their differences hardly beat predicting none (1.15 against 1.26 J/m²). The work functions of 41 faces, nearly all of elements, were 0.31 eV off, and 0.11 eV too low on average. Works between other compounds, and the distance, are unchecked. About a fifth of the library was added after this comparison: most of its magnets, ordered alloys and semimetals, every crystal of over 24 atoms, and those with Pr, Nd or a noble gas.", "properties": {"work of separation": {"bar": "missed, with an error in a change of 1.18 J/m², against a bar of 0.45 and 1.44 for predicting no change", "least_change_taken_as_resolved": "1.45 J/m²"}, "contact potential": {"bar": "missed, with an error in a change of 0.41 eV, against a bar of 0.30 and 0.82 for predicting no change", "least_change_taken_as_resolved": "0.45 eV"}}}, "warnings": ["Nothing tests how far the two crystals would react in time, or whether this interface could be grown. Other faces, endings or oxygen contents can give very different values."], "substrate": {"formula": "PdCu3", "space_group": "Pm-3m", "lattice_lengths_A": [3.665, 3.665, 3.665], "face": "(111)", "cells_in_the_ending": 1, "outer_planes_before_relaxing": "PdCu₃, PdCu₃ at 2.1 Å", "on_the_relaxed_bare_face": "each element's outermost atom lies at a depth of 0.0 Å for Pd and 0.1 Å for Cu", "bare_work_function_eV": 4.92}, "film": {"formula": "TiIr3", "space_group": "Pm-3m", "lattice_lengths_A": [3.841, 3.841, 3.841], "face": "(111)", "cells_in_the_ending": 1, "outer_planes_before_relaxing": "TiIr₃, TiIr₃ at 2.2 Å", "on_the_relaxed_bare_face": "each element's outermost atom lies at a depth of 0.0 Å for Ir and 0.0 Å for Ti", "note": "The lattice lengths are the unstrained crystal's, and the bare levels the strained film's.", "bare_work_function_eV": 5.32}, "fit": "1 cell of TiIr₃(111) on 1 of PdCu₃(111), with [01-1] along [10-1], in 23.3 Å² and 48 atoms; the film is strained by −4.6% and −4.6% in the plane and +1.7% along its normal", "values": {"work_of_separation_J_per_m2": 4.29, "shortest_distance_across_A": 2.59, "contact_potential_eV": 0.4}, "standard_errors": {}, "definitions": {"work_of_separation_J_per_m2": "The energy to part the interface into two relaxed slabs, with the film still strained.", "shortest_distance_across_A": "The shortest distance between an atom of the substrate and one of the film.", "contact_potential_eV": "The film's work function less the substrate's, on the bare faces that join."}, "search": ["the learned potential PET-MAD, with D3's dispersion, relaxed 32 placings, and has a work of separation of 4.80 J/m² for this one", "PdCu₃ ends, before relaxing and in one cell of its face, in PdCu₃, PdCu₃ at 2.1 Å", "TiIr₃ ends, before relaxing and in one cell of its face, in TiIr₃, TiIr₃ at 2.2 Å"], "other_endings": [], "bonding": "shortest distance across 2.59 Å (Ir–Cu, the film's atom first); contacts within 1.17 times their covalent radii and 0.7 Å of both atoms' shortest: Ir–Cu 30.1 per nm² at 2.59–2.72 Å, Ir–Pd 8.6 per nm² at 2.73–2.74 Å, Ti–Pd 4.3 per nm² at 2.74 Å, Ti–Cu 8.6 per nm² at 2.78 Å", "structure": {"cell_A": [[5.183, 0.0, 0.0], [-2.592, 4.489, 0.0], [0.0, 0.0, 38.4]], "symbols": "Pd Cu Cu Cu Pd Cu Cu Cu Pd Cu Cu Cu Pd Cu Cu Cu Pd Cu Cu Cu Pd Cu Cu Cu Ti Ir Ir Ir Ti Ir Ir Ir Ti Ir Ir Ir Ti Ir Ir Ir Ti Ir Ir Ir Ti Ir Ir Ir", "substrate_atoms": 24, "positions_from_the_learned_potential_A": [[2.59, 1.5, 7.24], [-1.32, 3.76, 7.29], [-0.0, 1.47, 7.29], [1.32, 3.76, 7.29], [-0.0, 3.0, 9.36], [3.88, 0.76, 9.36], [2.59, 2.99, 9.35], [1.3, 0.76, 9.36], [0.0, 0.0, 11.44], [1.29, 2.25, 11.45], [-0.0, 4.49, 11.45], [-1.3, 2.25, 11.45], [2.59, 1.5, 13.54], [-1.29, 3.74, 13.54], [-0.0, 1.5, 13.54], [1.3, 3.74, 13.55], [0.0, 2.99, 15.66], [3.88, 0.75, 15.64], [2.59, 2.98, 15.63], [1.28, 0.74, 15.6], [2.58, 4.48, 17.69], [1.31, 2.22, 17.73], [2.58, 0.02, 17.73], [3.89, 2.24, 17.75], [-1.26, 2.26, 31.06], [1.33, 2.25, 31.16], [0.05, 0.03, 31.16], [2.62, 0.03, 31.16], [1.33, 0.77, 28.98], [3.92, 0.77, 28.92], [0.04, 3.02, 28.93], [2.62, 3.02, 28.93], [1.33, 3.76, 26.69], [-1.26, 3.76, 26.69], [2.63, 1.52, 26.69], [0.03, 1.52, 26.69], [-1.26, 2.27, 24.48], [1.33, 2.26, 24.43], [0.04, 0.02, 24.42], [2.63, 0.02, 24.43], [1.33, 0.77, 22.15], [3.92, 0.77, 22.18], [0.03, 3.01, 22.2], [2.63, 3.01, 22.18], [1.33, 3.76, 20.03], [-1.26, 3.76, 19.94], [2.63, 1.52, 19.9], [0.04, 1.52, 19.94]], "relaxed_positions_A": [[2.59, 1.5, 7.24], [-1.32, 3.76, 7.29], [-0.0, 1.47, 7.29], [1.32, 3.76, 7.29], [-0.0, 3.0, 9.36], [3.88, 0.76, 9.36], [2.59, 2.99, 9.35], [1.3, 0.76, 9.36], [0.0, 0.0, 11.44], [1.29, 2.25, 11.45], [-0.0, 4.49, 11.45], [-1.3, 2.25, 11.45], [2.59, 1.5, 13.54], [-1.3, 3.74, 13.55], [-0.0, 1.5, 13.55], [1.29, 3.74, 13.56], [0.01, 2.99, 15.66], [3.88, 0.75, 15.65], [2.6, 2.98, 15.65], [1.29, 0.74, 15.63], [2.58, 4.48, 17.74], [1.31, 2.23, 17.76], [2.59, 0.02, 17.75], [3.89, 2.24, 17.76], [-1.24, 2.26, 31.13], [1.35, 2.25, 31.24], [0.07, 0.02, 31.24], [2.64, 0.02, 31.24], [1.35, 0.77, 29.05], [3.94, 0.76, 29.0], [0.06, 3.01, 29.0], [2.64, 3.01, 29.0], [1.35, 3.76, 26.76], [-1.24, 3.76, 26.76], [2.64, 1.51, 26.76], [0.05, 1.51, 26.76], [-1.25, 2.27, 24.52], [1.35, 2.27, 24.49], [0.05, 0.02, 24.48], [2.64, 0.02, 24.49], [1.34, 0.77, 22.22], [3.93, 0.77, 22.23], [0.05, 3.02, 22.24], [2.64, 3.01, 22.23], [1.34, 3.77, 20.07], [-1.24, 3.78, 19.99], [2.64, 1.52, 19.91], [0.06, 1.52, 20.01]], "largest_force_eV_per_A": 0.029}, "run_times": ["structure search with the learned potential PET-MAD and D3 (48 atoms): 126 s on 16 vCPUs (AMD EPYC).", "r²SCAN+rVV10 relaxation of a slab in our DFT code, 3 runs (24 to 48 atoms): 18 to 86 s each on 16 vCPUs (AMD EPYC).", "r²SCAN+rVV10 single point of a slab in our DFT code, 3 runs (24 to 48 atoms): 31 to 309 s each on 16 vCPUs (AMD EPYC, Intel Xeon)."]}